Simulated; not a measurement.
{"formula": "Sc4C2Se", "space_group": "Cmcm", "property": "Bader charges", "method": {"name": "r²SCAN, with Bader's analysis of the density", "program": "our DFT code", "known_error": "In our tests on over 100 crystals, our DFT code's and VASP's mean charges of an element differed by 0.01 e in the median, and by about 0.3 e at most, in perchlorates, where our DFT code's match a calculation with all the electrons."}, "notes": ["Sites are numbered by element in the order of the structure's list, and are given only where an element's atoms differ by 0.05 e or more.", "A Bader charge is not an oxidation state: in a salt it's usually smaller, and in an alloy it also counts how the atoms share the space.", "Our own script averages the atoms' charges, and gives any maximum of the density on a bond between two like atoms of a non-metal or metalloid to those atoms.", "Electrons between the atoms, as in an electride, count as an atom's unless the density has a maximum there."], "caution": "The crystal's structure or ground state is in some doubt; see the notes after the results.", "values": {"mean_charges_e": {"Sc": 1.57, "C": -2.29, "Se": -1.56}, "charges_of_unlike_sites_e": {"Sc1": 1.72, "Sc2": 1.46, "Sc3": 1.54}, "mean_basin_volumes_Å3": {"Sc": 11.3, "C": 19.1, "Se": 28.6}, "electrons_outside_the_atoms_per_formula_unit": 0.12}, "structure": {"cell": {"a": 3.461, "b": 11.291, "c": 11.551}, "sites": [["Sc", "4a", 0, 0, 0], ["Sc", "4c", 0, 0.4271, 0.25], ["Sc", "8f", 0, 0.2582, 0.6051], ["C", "8f", 0, 0.3657, 0.0612], ["Se", "4c", 0, 0.1092, 0.25]], "relaxed_in": "r²SCAN", "starting_structure": "a calculated one from the Alexandria database"}, "ground_state": {"method": "r²SCAN", "program": "our DFT code", "energy_above_hull_meV_per_atom": 24, "magnetic_order": "antiferromagnetic"}, "notes_on_the_results": {"notes": ["The density has maxima away from the nuclei, whose 0.12 electrons per formula unit belong to no atom.", "The remaining notes are on the crystal's structure and ground state.", "Only some starts reach its moments, and DFT often gives such a metal moments that the real one lacks, so this one's may not be real."]}, "run_times": {"this_property": ["Our DFT code, r²SCAN single point with Bader charges (28 atoms, 240 k-points, spin-polarised): 2.3 min on 16 vCPUs (AMD EPYC)."]}}